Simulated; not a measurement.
{"formula": "MnScIrO6", "space_group": "P-31c", "property": "a calculation that gave no result", "of": {"calculation": "magnetocrystalline anisotropy", "settings": {"functional": "r2SCAN", "self-consistent": false}}, "method": {"name": "magnetocrystalline anisotropy, for the crystal as relaxed in r²SCAN+U (U = 1.7 eV on Mn)", "program": "dft"}, "notes": ["The remaining notes are on the crystal's structure and ground state.", "The magnetic orders were compared without spin–orbit coupling, which is strong on Ir, and can change which is lowest.", "r²SCAN+U can choose the wrong magnetic order, or give one to a crystal that really has none."], "caution": "The crystal's structure or ground state is in some doubt; see the notes after the results.", "structure": {"cell": {"a": 5.023, "c": 8.584}, "sites": [["Mn", "2b", 0, 0, 0], ["Sc", "2c", "1/3", "2/3", 0.25], ["Ir", "2d", "2/3", "1/3", 0.25], ["O", "12i", 0.0177, 0.3372, 0.6223]], "relaxed_in": "r²SCAN+U (U = 1.7 eV on Mn)", "starting_structure": "a calculated one from the Alexandria database"}, "ground_state": {"method": "r²SCAN+U", "program": "dft", "energy_above_hull_meV_per_atom": 159, "magnetic_order": "ferrimagnetic"}, "notes_on_the_results": {"notes": ["The anisotropy is not settled, since the spins' response to spin–orbit coupling comes out unstable. An unstable response may be the method's fault, or the calculated collinear order may be no minimum.", "The remaining notes are on the crystal's structure and ground state.", "The crystal comes out as a metal with its U, which suits insulators: a U favours moments, and an order of charges or orbitals that would open a gap can be missed."]}, "run_times": {"this_calculation": ["r²SCAN single point with force-theorem magnetic anisotropy, stopped by an error, 3 runs (18 atoms, 320 k-points, spin-polarised): 45 to 89 s each on 16 vCPUs (AMD EPYC), summing to 3.2 min."]}}